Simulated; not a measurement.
{"formula": "Nd2Zr2O7", "space_group": "Fd-3m", "property": "band gap under pressure", "method": {"name": "r²SCAN, from cells of slightly less and more volume with the shape and atoms relaxed, at 0 K", "program": "our DFT code", "known_error": "In our tests of r²SCAN on nine mostly stiff crystals without moments, the gap's dE/d ln V was on average 1.0 eV from the measured one and its dE/dP 7 meV per GPa, though a soft crystal's error per GPa can be many times that; none of those tests used our PAW files with 4f in the core."}, "notes": ["With 4f held in the core, the band edges are those of the other electrons, and the real crystal may have a 4f level between them.", "The remaining notes are on the crystal's structure and ground state.", "Nd is calculated as trivalent, with its 4f electrons held in the core, so their moment and levels are left out. Its PAW file is pslibrary's, regenerated with an added f projector that was set by agreement with VASP.", "The gap in r²SCAN is usually too narrow, but the 4f levels that are left out, above all Pr's and Tb's, can really lie inside a wide gap, and make the real one narrower still."], "caution": "Some of these results are doubtful; see the notes after them.", "values": {"gap_slope_with_pressure_meV_per_GPa": -3.2, "gap_slope_with_log_volume_eV": 0.57, "least_direct_gap_slope_with_log_volume_eV": 0.98, "hydrostatic_bulk_modulus_GPa": 176}, "measured": ["Measured: bulk modulus 145 GPa (powder, high-pressure X-ray diffraction).", "Measured: bulk modulus 140 GPa (powder, high-pressure X-ray diffraction)."], "structure": {"origin_choice": 2, "cell": {"a": 10.709}, "sites": [["Nd", "16c", 0, 0, 0], ["Zr", "16d", 0.5, 0.5, 0.5], ["O", "8a", 0.125, 0.125, 0.125], ["O", "48f", 0.4157, 0.125, 0.125]], "relaxed_in": "r²SCAN", "starting_structure": "a measured one from the Crystallography Open Database"}, "ground_state": {"method": "r²SCAN", "program": "our DFT code", "energy_above_hull_meV_per_atom": 0, "band_gap_eV": 4.1, "magnetic_order_without_4f_moments": "none"}, "notes_on_the_results": {"notes": ["With 2% less and more volume (steps of 0.02 in ln V), and the shape and atoms relaxed, the pressure changes by +3.66 and −3.37 GPa, which is a bulk modulus of 176 GPa.", "The r²SCAN gap changes by −13 meV when squeezed and by +10 meV when stretched, so dE/d ln V is 0.57 eV and dE/dP is −3.2 meV per GPa.", "The least direct gap changes by −21 meV when squeezed and by +18 meV when stretched, so its dE/d ln V is 0.98 eV and its dE/dP is −5.6 meV per GPa.", "A slope of under 1 eV in the volume is within the method's error, so even its sign is unsure.", "The remaining notes are on the crystal's structure and ground state.", "Learned potentials relaxed some other structures of this formula and put them higher, and DFT didn't calculate them, so one may still be lower."]}, "run_times": {"this_property": ["Our DFT code, r²SCAN relaxation in a fixed cell, 3 runs (22 atoms, 5×5×5 k-mesh, 3 steps): 10 to 14 s each on 16 vCPUs (AMD EPYC), summing to 37 s.", "Our DFT code, r²SCAN single point with band energies, 3 runs (22 atoms, 3×3×3 k-mesh): from 7 s (bands at 8 k-points) to 8 s (bands at 9 k-points) on 4 vCPUs (AMD EPYC), summing to 23 s.", "Together these used 11 vCPU-minutes."]}}